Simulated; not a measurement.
{"formula": "LiNbO3", "space_group": "R3c", "property": "dielectric response", "method": {"name": "r²SCAN perturbation theory, at 0 K", "program": "dft", "known_error": "In our tests against measurements, in r²SCAN, electronic permittivities under 5, in transition metals' compounds, were typically 10% off (4 crystals), and static ones from 20 to 40 were 16% off (20, mostly measured at room temperature)."}, "notes": ["The indices and the reflectance, at normal incidence, hold well below the gap and above the vibrations, and the polarisability is by Clausius and Mossotti's relation. A single permittivity is a mean over directions, and the single index and the reflectance follow from the mean electronic permittivity. The principal indices are listed lowest first, and the birefringence is their spread.", "Tensors have x along a and y in the plane of a and b, and a Born tensor is that of the atom at its site's listed position, with a row for each direction of the field.", "The listed frequencies are harmonic, at Γ and transverse, with each degenerate set given once. Stability away from Γ wasn't calculated.", "The static permittivity is for a cell that keeps its shape, so it leaves out any part from a piezoelectric strain.", "The remaining notes are on the crystal's structure and ground state.", "In a wide-gap oxide of Ti, V, Nb, Ta, Mo or W, the gap in r²SCAN is typically 0 to 15% below the measured edge of absorption, by our tests."], "structure": {"cell": {"a": 5.138, "c": 13.885}, "sites": [["Li", "6a", 0, 0, 0], ["Nb", "6a", 0, 0, 0.218], ["O", "18b", 0.0448, 0.3436, 0.281]], "relaxed_in": "r²SCAN", "starting_structure": "a measured one from the Crystallography Open Database"}, "values": {"static_permittivity": 34.4, "electronic_permittivity": 4.9, "ionic_permittivity": 29.5, "refractive_index": 2.21, "principal_refractive_indices": [2.176, 2.233, 2.233], "birefringence": 0.057, "reflectance_below_the_gap": 0.143, "electronic_polarisability_Å3_per_formula_unit": 7.14, "static_permittivity_tensor": [[39.4, 0, 0], [0, 39.4, 0], [0, 0, 24.2]], "electronic_permittivity_tensor": [[4.99, 0, 0], [0, 4.99, 0], [0, 0, 4.73]], "born_charges_e": [{"site": "Li", "mean": 1.14, "tensor": [[1.2, 0.25, 0], [-0.25, 1.2, 0], [0, 0, 1.03]]}, {"site": "Nb", "mean": 6.91, "tensor": [[7.13, 1.49, 0], [-1.49, 7.13, 0], [0, 0, 6.47]]}, {"site": "O", "mean": -2.68, "tensor": [[-1.58, 0.25, 0.14], [0.35, -3.97, -1.75], [0.16, -1.64, -2.5]]}], "infrared_active_frequencies_cm-1": [156, 230, 252, 267, 277, 317, 344, 357, 370, 429, 579, 629, 669], "permittivity_that_each_adds": [13.2, 0.21, 5.55, 4.12, 0.03, 2.02, 0.03, 0.81, 0.28, 0.13, 2.13, 0.88, 0.07], "other_optical_frequencies_cm-1": [219, 304, 403, 456, 889], "highest_polar_longitudinal_frequency_cm-1": 864}, "measured": ["The measured static permittivity is 26.5, along c, at constant strain, at about 296 K, from the permittivity at constant stress, on a single crystal of nearly congruent composition (Kushibiki et al., Journal of Applied Physics, 2002).", "The measured static permittivity is 45, in the basal plane, at constant strain, at about 296 K, from the permittivity at constant stress, on a single crystal of nearly congruent composition (Kushibiki et al., Journal of Applied Physics, 2002).", "The measured electronic permittivity is 4.6, along c (quoted by Li et al., Scientific Reports, 2016).", "The measured refractive index is 2.13, for light of 1,550 nm polarised along c (quoted by Zhu et al., arXiv:2102.11956, 2021).", "The measured refractive index is 2.21, for light of 1,550 nm polarised in the basal plane (quoted by Zhu et al., arXiv:2102.11956, 2021).", "A static permittivity can change greatly with temperature where a phonon is soft.", "An index that is measured with visible or near-infrared light lies above its long-wavelength limit, and the more so the nearer the light is to the gap.", "Measured: electronic permittivity 4.5 (single crystal, at 1060 nm, square of refractive index at 1.06 um).", "Measured on LiNbO3 (R-3): highest zone-centre phonon 738 cm⁻¹ (powder, Raman scattering).", "Measured: refractive index 2.31 (average index).", "Measured: refractive index 2.2 (at 1550 nm).", "Measured: refractive index 2.3 (at 488 nm, 298 K).", "Measured: size of the birefringence 0.0919 (single crystal, at 600 nm).", "Measured: size of the birefringence 0.086 (single crystal, at 633 nm).", "Measured: size of the birefringence 0.09 (single crystal, at 589 nm).", "Measured: static permittivity 28 (single crystal, along polar axis).", "Measured: static permittivity 28 (single crystal, 298 K, component along modulating field)."], "ground_state": {"method": "r²SCAN", "program": "dft", "energy_above_hull_meV_per_atom": 0, "magnetic_order": "none"}, "notes_on_the_results": {"notes": ["Of the 29.5 that the ions add to the mean permittivity, 13.2 comes from the vibration at 156 cm⁻¹ (kinetic energy 70% O and 27% Nb), 5.55 from that at 252 cm⁻¹ (67% O, 20% Nb and 12% Li) and 4.12 from that at 267 cm⁻¹ (87% O). The polar vibrations' mean frequency, weighted by what each adds and taken over inverse squares, is 201 cm⁻¹.", "The lowest optical vibration's kinetic energy is 70% O and 27% Nb, and the highest one's 99% O."]}, "run_times": {"this_property": ["r²SCAN DFPT Γ-point phonons, permittivity and Born charges with their ground state (10 atoms, 108 k-points, 144-point k-mesh for the field's response in a reduced basis): 69 s on 16 vCPUs (AMD EPYC)."]}}